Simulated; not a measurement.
{"formula": "Tl3UGe2Se6", "space_group": "C2/m", "property": "electric field gradients and quadrupole couplings", "method": {"name": "r²SCAN+rVV10", "program": "dft", "known_error": "In our tests on 74 crystals, none a known magnet or with a U, 83 quadrupole couplings lay typically 10% from the measured ones, but small ones can be far off, and in four salts with nearly degenerate d orbitals Fe's Mössbauer splittings were mostly 1.6 to 3 times too large."}, "notes": ["The gradients are for atoms at rest. Vzz is the tensor's principal value of largest size. A coupling is the size of eQVzz/h, for the isotope's tabulated quadrupole moment Q (Stone, IAEA, INDC(NDS)-0833, 2021). A site's number counts its element's sites in the structure's order.", "Spin–orbit coupling is left out, which can move the gradients at and beside Tl and U. In our tests it moved some heavy elements' by next to nothing, and Bi's in Bi₂Se₃ by over half.", "We haven't compared a gradient at Tl1 and Tl2 with measurement, so the known error doesn't cover it.", "The gradients are those of the magnetic state, whose order, uneven filling of the orbitals or slight distortion can give a site a gradient or an asymmetry that the structure's symmetry forbids. Where it makes a site's atoms differ, the largest is given. An NQR line leaves out the hyperfine field of that order, which would split it.", "The remaining notes are on the crystal's structure and ground state.", "A partly filled 5f shell has several states in r²SCAN, and a calculation can end in one that is up to 0.1 eV per atom above the lowest, with another gap and another ranking of the magnetic orders.", "The ground state's moments on uranium are the spins alone, without the orbital moments that spin–orbit coupling brings. The real moments on uranium, and their order, may be quite different, or they may vanish.", "r²SCAN puts the filled 5f levels of uranium too high and the empty ones too low, so the real gap may be much wider than r²SCAN's.", "r²SCAN+rVV10 can choose the wrong magnetic order, or give one to a crystal that really has none."], "structure": {"cell": {"a": 7.117, "b": 12.301, "c": 7.85, "beta": 107.43}, "sites": [["Tl", "2a", 0, 0, 0], ["Tl", "4g", 0, 0.3309, 0], ["U", "2d", 0, 0.5, 0.5], ["Ge", "4h", 0, 0.1675, 0.5], ["Se", "4i", 0.2429, 0, 0.7033], ["Se", "8j", 0.2284, 0.3367, 0.6981]], "relaxed_in": "r²SCAN+rVV10", "starting_structure": "a calculated one from the Alexandria database"}, "values": {"sites": {"Tl1": {"Vzz_1e21_V_per_m2": -7.63, "asymmetry": 0.64}, "Tl2": {"Vzz_1e21_V_per_m2": -7.04, "asymmetry": 0.24}, "U": {"Vzz_1e21_V_per_m2": null}, "Ge": {"Vzz_1e21_V_per_m2": -1.12, "asymmetry": 0.28, "Vzz_axis": "at 60° to its shortest bond (to Se)", "isotope": "73Ge", "quadrupole_coupling_size_MHz": 5.31, "highest_NQR_line_MHz": 0.879}, "Se1": {"Vzz_1e21_V_per_m2": -8.76, "asymmetry": 0.15}, "Se2": {"Vzz_1e21_V_per_m2": -9.48, "asymmetry": 0.08}}}, "ground_state": {"method": "r²SCAN+rVV10", "program": "dft", "energy_above_hull_meV_per_atom": 29, "magnetic_order": "antiferromagnetic"}, "notes_on_the_results": {"notes": ["In 10²¹ V/m², Vzz comes out as +12.8 (asymmetry 0.25) at U. That isn't given as a value, since the f shell may be partly filled, and this calculation can't be relied on for which of its orbitals are filled.", "By Löwdin's projections, Ge's p orbital along the axis of Vzz holds 0.62 electrons, and the two across it 0.60 each on average. These counts move charge from anions to cations, so they compare only between sites with like neighbours, and to about 0.03 electron. In our tests an imbalance of under 0.2 electron followed the gradient poorly."]}, "run_times": {"this_property": ["r²SCAN+rVV10 single point with electric field gradients (24 atoms, 81 k-points, spin-polarised): 94 s on 16 vCPUs (AMD EPYC).", "r²SCAN+rVV10 single point (24 atoms, 81 k-points, spin-polarised): 85 s on 16 vCPUs (AMD EPYC).", "Together these used 48 vCPU-minutes."]}}